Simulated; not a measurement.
{"formula": "Bi2(SO4)3", "space_group": "R-3", "property": "surface energy and band edges", "of": {"face": "(0 0 0 1)", "termination": "BiO3, with S3O3 at 1.34 Å beneath it as cut"}, "method": {"name": "r²SCAN on a slab, with HSE06 for the band edges that are marked so", "program": "dft", "known_error": "In our tests on ten faces, ionisation energies were on average 0.4 eV off in HSE06 and 0.8 in r²SCAN, and up to 1.1 and 1.7 too low (MgO), and seven faces' affinities 0.3 and 0.4 eV off on average, and up to 0.9 and 1.2; the surface energy is untested."}, "notes": ["The cut breaks 8.3 Bi–O (2.35 Å) bonds per nm², for the two new faces together.", "The slab is bare and stoichiometric. A learned potential (PET-OMat) chose its cut and starting positions, from which r²SCAN relaxed it, with its middle held. A reconstruction may have been missed.", "The remaining notes are on the crystal's structure and ground state.", "With spin–orbit coupling a gap in r²SCAN is usually too narrow, so it needn't be nearer the real one than the gap without."], "caution": "Some of these results are doubtful; see the notes after them.", "values": {"surface_energy_J_per_m2": 0.24, "ionisation_energy_eV": 7.82, "electron_affinity_eV": 2.77, "ionisation_energy_hse06_eV": 8.52, "electron_affinity_hse06_eV": 2.54, "gap_at_face_eV": 5.05, "tensile_surface_stress_averaged_over_directions_N_per_m": 0.2, "outer_atoms_move_out_from_slab_middle_A": {"O": -0.23, "Bi": -0.81}}, "structure": {"cell": {"a": 9.114, "c": 24.011}, "sites": [["Bi", "6c", 0, 0, 0.1417], ["Bi", "6c", 0, 0, 0.3501], ["S", "18f", 0.0068, 0.2849, 0.7489], ["O", "18f", 0.006, 0.787, 0.1949], ["O", "18f", 0.0263, 0.2213, 0.0848], ["O", "18f", 0.0662, 0.4971, 0.0619], ["O", "18f", 0.091, 0.2215, 0.7105]], "relaxed_in": "r²SCAN", "starting_structure": "a calculated one from the Alexandria database", "slab": {"atoms": 102, "thickness_A": 24.0, "surface_cell": {"a": 9.11, "b": 9.11, "gamma": 120.0}}}, "ground_state": {"method": "r²SCAN", "program": "dft", "energy_above_hull_meV_per_atom": 25, "magnetic_order": "none"}, "notes_on_the_results": {"notes": ["Relaxing moves O atoms by up to 1.2 Å, so the values are of a face that has rearranged, and may no longer end as it was cut.", "The surface stress isn't converged with thickness: a thinner slab gives 0.0 N/m.", "The values leave out spin–orbit coupling, which takes the crystal's gap from 5.05 to 3.77 eV, and can move both band edges.", "Another cut of this face gives 0.24 J/m².", "The remaining notes are on the crystal's structure and ground state.", "The crystal lies 25 meV per atom above another structure of this formula, one from the Materials Project in space group C2/c.", "Without spin–orbit coupling, a wide gap in r²SCAN of an oxide of Bi is typically within about 10% of the measured edge of absorption."]}, "run_times": {"this_property": ["The learned potential PET-OMat, first guess at the structure, which DFT may not use (34 atoms): 15 s on 4 vCPUs (AMD EPYC).", "The learned potential PET-OMat, screening and relaxations of candidate slabs, 4 runs: from 3.5 min (at most 128 atoms, 1 face) to 11 min (at most 128 atoms, 9 faces) on 16 vCPUs (AMD EPYC), summing to 31 min.", "r²SCAN relaxation in a fixed cell, 7 runs (4 k-points, cell with vacuum): from 27 s (68 atoms, 8 steps) to 2.4 min (102 atoms, 16 steps) on 16 vCPUs (AMD EPYC), summing to 6.3 min.", "r²SCAN single point, 12 runs: from 12 s (68 atoms, 4 k-points, cell with vacuum) to 54 s (102 atoms, 9 k-points, cell with vacuum) on 16 vCPUs (AMD EPYC), summing to 5.0 min.", "r²SCAN single point (34 atoms, 3×3×3 k-mesh): 17 s on 4 vCPUs (AMD EPYC).", "r²SCAN single point with band energies, 3 runs (102 atoms, 9 k-points, cell with vacuum): from 43 s (bands at 6 k-points) to 80 s (bands at 14 k-points) on 16 vCPUs (AMD EPYC), summing to 2.9 min.", "r²SCAN single point with band energies, 2 runs (34 atoms, bands at 1 k-point): 14 s (2×2×2 k-mesh) and 15 s (16 k-points) on 4 vCPUs (AMD EPYC).", "HSE06 single point with band energies (34 atoms, 2×2×2 k-mesh, bands at 1 k-point): 26 s on 16 vCPUs (AMD EPYC).", "HSE06 single point, 3 runs (68 atoms, 4 k-points, cell with vacuum): 55 s to 1.7 min each on 16 vCPUs (AMD EPYC), summing to 3.6 min.", "Together these used 13 vCPU-hours.", "These runs were for 4 cuts of its faces together."]}}